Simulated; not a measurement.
{"formula": "LiTaO3", "space_group": "R3c", "property": "relaxed structure and ground state", "method": {"name": "SCAN", "program": "VASP 6.6.1", "in_general": "The crystal is relaxed with density functional theory in VASP, a plane-wave PAW code, using SCAN, a meta-GGA functional, with spin. DFT starts from a learned potential's guess (PET-MAD or PET-OMat) where that lies near the starting structure, and from the starting structure too where the guess goes far. A few collinear magnetic orders are tried wherever a moment survives, and the relaxation keeps the starting symmetry unless such an order lowers it. All this is at 0 K, for perfectly ordered crystals, without zero-point energy, spin–orbit coupling, a Hubbard U or long-range dispersion forces. VASP gives the energies, forces and stresses, and our own optimiser moves the atoms and the cell, with the stress corrected for the finite cutoff."}, "values": {"volume_Å3_per_atom": 10.43, "density_g_per_cm3": 7.51, "formation_energy_eV_per_atom": -2.936, "band_gap_eV": 4.44, "least_direct_gap_eV": 4.46, "magnetic_order": "none"}, "structure": {"cell": {"a": 5.121, "c": 13.779}, "sites": [["Li", "6a", 0, 0, 0], ["Ta", "6a", 0, 0, 0.2168], ["O", "18b", 0.047, 0.3438, 0.2844]], "relaxed_in": "SCAN", "starting_structure": "a measured one from the Crystallography Open Database", "before_relaxation": {"space_group": "R3c", "cell": {"a": 5.154, "c": 13.783}, "sites": [["Li", "6a", 0, 0, 0], ["Ta", "6a", 0, 0, 0.2201], ["O", "18b", 0.0495, 0.3434, 0.289]]}}, "measured": ["Measured at 293 K: a = 5.154 Å and c = 13.783 Å (Hsu et al., Acta Crystallographica B, 1997; COD 2101846). The relaxed volume is 1.3% smaller. In the measured cell, the relaxed fractional coordinates put every atom within 0.05 Å of its measured place."], "notes_on_the_results": {"notes": ["Relaxed LiTaO₃: space group R3c, 10 atoms in the primitive cell, 10.43 Å³ per atom, 7.51 g/cm³", "Neighbours: Li has 6 O (3 at 2.04 and 3 at 2.26 Å) [LiO₆ octahedron, uneven bonds, angles 74 to 110°]. Ta has 6 O (3 at 1.90 and 3 at 2.08 Å) [TaO₆ octahedron, angles 82 to 98°]. O has 2 Ta at 1.90 and 2.08 Å and 2 Li at 2.04 and 2.26 Å. The shortest Li–Ta distance is 2.99 Å, Li–Li 3.74 Å and Ta–Ta 3.74 Å.", "Formation energy: −2.936 eV per atom, from bcc Li (space group Im-3m), bcc Ta (space group Im-3m) and O₂ molecules.", "Magnetism: no moments survive from a start with parallel spins.", "Band gap (SCAN): 4.44 eV, indirect, from a point near k = (0, 0.04, 0.46) to Γ. At their nearest, the two edges' k-points lie 0.22 Å⁻¹ apart. The least direct gap is 4.46 eV, at Γ. Here k is in the reciprocal axes of the conventional cell."]}, "run_times": {"this_calculation": ["VASP, SCAN single point, 2 runs (10 atoms): 3.0 min (6×6×6 k-mesh) and 3.1 min (4×4×4 k-mesh, spin-polarised, light settings) on 4 vCPUs (AMD EPYC).", "The learned potential PET-OMat, finite-difference Hessian to precondition DFT's relaxation (10 atoms): 15 s on 4 vCPUs (Intel Xeon).", "VASP, SCAN relaxation (10 atoms, 4×4×4 k-mesh, 4 steps): 7.5 min on 4 vCPUs (AMD EPYC).", "VASP, SCAN single point with band energies (10 atoms, 108 k-points, bands at 98 k-points): 9.6 min on 4 vCPUs (AMD EPYC).", "Together these used 94 vCPU-minutes."]}}